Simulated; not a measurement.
{"formula": "MgFeAl9", "space_group": "P6_3/mmc", "property": "electric field gradients and quadrupole couplings", "method": {"name": "r²SCAN", "program": "dft", "known_error": "In our tests on 74 crystals, none a known magnet or with a U, 83 quadrupole couplings lay typically 10% from the measured ones, but small ones can be far off, and in four salts with nearly degenerate d orbitals Fe's Mössbauer splittings were mostly 1.6 to 3 times too large."}, "notes": ["The gradients are for atoms at rest. Vzz is the tensor's principal value of largest size. A coupling is the size of eQVzz/h, for the isotope's tabulated quadrupole moment Q (Stone, IAEA, INDC(NDS)-0833, 2021). A site's number counts its element's sites in the structure's order.", "The gradients are those of the magnetic state, whose order, uneven filling of the orbitals or slight distortion can give a site a gradient or an asymmetry that the structure's symmetry forbids. Where it makes a site's atoms differ, the largest is given. An NQR line leaves out the hyperfine field of that order, which would split it.", "The remaining notes are on the crystal's structure and ground state.", "r²SCAN puts the magnetic metals Cr, Fe and Co too low in energy beside many of their compounds, so one that has been made can seem unstable, most of all where that element is among its competing phases.", "r²SCAN can give a metal moments that are too large, or that the real one lacks, and can choose the wrong order."], "caution": "Some of these results are doubtful; see the notes after them.", "structure": {"cell": {"a": 7.409, "c": 7.943}, "sites": [["Mg", "2b", 0, 0, 0.25], ["Fe", "2c", "1/3", "2/3", 0.25], ["Al", "6h", 0.5267, 0.0534, 0.25], ["Al", "12k", 0.2061, 0.4122, 0.0293]], "relaxed_in": "r²SCAN", "starting_structure": "a guess, made by putting other elements into a known structure and scaling its cell"}, "values": {"sites": {"Mg": {"Vzz_1e21_V_per_m2": -0.19, "asymmetry": 0.0, "isotope": "25Mg", "quadrupole_coupling_size_MHz": 0.896, "highest_NQR_line_MHz": 0.269}, "Fe": {"Vzz_1e21_V_per_m2": -1.66, "asymmetry": 0.0}, "Al1": {"Vzz_1e21_V_per_m2": 2.42, "asymmetry": 0.93, "Vzz_axis": "at right angles to c", "isotope": "27Al", "quadrupole_coupling_size_MHz": 8.57, "highest_NQR_line_MHz": 2.29}, "Al2": {"Vzz_1e21_V_per_m2": -2.43, "asymmetry": 0.89, "Vzz_axis": "towards a neighbouring Fe", "isotope": "27Al", "quadrupole_coupling_size_MHz": 8.62, "highest_NQR_line_MHz": 2.32}}}, "ground_state": {"method": "r²SCAN", "program": "dft", "energy_above_hull_meV_per_atom": 90, "magnetic_order": "antiferromagnetic"}, "notes_on_the_results": {"notes": ["By Löwdin's projections, Al1's p orbital along the axis of Vzz holds 0.64 electrons, and the two across it 0.71 each on average; Al2's p orbital along the axis of Vzz holds 0.84 electrons, and the two across it 0.71 each on average. These counts move charge from anions to cations, so they compare only between sites with like neighbours, and to about 0.03 electron. In our tests an imbalance of under 0.2 electron followed the gradient poorly.", "At Mg and Fe, a coarser mesh of k-points may change the gradient by up to a quarter, or by 0.04 × 10²¹ V/m² where it is small.", "Where the asymmetry is near 1, Vzz's sign and axis say little."]}, "run_times": {"this_property": ["r²SCAN single point with electric field gradients, 2 runs (22 atoms, spin-polarised): 48 s (7×7×7 k-mesh) and 92 s (648 k-points) on 16 vCPUs (AMD EPYC).", "r²SCAN single point (22 atoms, 7×7×7 k-mesh, spin-polarised): 52 s on 16 vCPUs (AMD EPYC).", "Together these used 51 vCPU-minutes."]}}